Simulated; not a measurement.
{"formula": "YPd5Ge", "space_group": "P4/mmm", "property": "plasma frequency and Fermi velocity", "method": {"name": "r²SCAN", "program": "The DFT code and BoltzTraP2 26.3.1", "known_error": "In our tests on 28 metals, its plasma frequencies missed the measured ones by 13% in the median and were mostly too high, most of all in the magnets Fe and FeSn, at 1.7 and 2.6 times the measured."}, "notes": ["BoltzTraP2 interpolated the bands from 175 irreducible k-points. The sums over the Fermi surface are at 300 K, without spin–orbit coupling. The plasma frequency is Drude's, unscreened. All electrons are taken to have one mean free path λ, which isn't calculated. Correlations that make electrons heavier are left out."], "values": {"plasma_frequency_eV": 3.89, "rms_fermi_velocity_1e5_m_per_s": 8.29, "resistivity_times_mean_free_path_1e-16_ohm_m2": 27.3, "lowest_plasma_frequency_eV": 3.58, "highest_plasma_frequency_eV": 4.04, "resistivity_times_mean_free_path_along_best_axis_1e-16_ohm_m2": 25.5, "resistivity_times_mean_free_path_along_worst_axis_1e-16_ohm_m2": 31.8}, "structure": {"cell": {"a": 4.05, "c": 7.16}, "sites": [["Y", "1a", 0, 0, 0], ["Pd", "1c", 0.5, 0.5, 0], ["Pd", "4i", 0, 0.5, 0.2944], ["Ge", "1d", 0.5, 0.5, 0.5]], "relaxed_in": "r²SCAN", "starting_structure": "a calculated one from the Alexandria database"}, "ground_state": {"method": "r²SCAN", "program": "dft", "energy_above_hull_meV_per_atom": 0, "magnetic_order": "none"}, "notes_on_the_results": {"notes": ["The plasma frequency is 4.04 eV in the ab plane and 3.58 along c, with a root mean square of 3.89. On their own k-mesh, these sums have 0.14 states per eV and atom at the Fermi level.", "The resistivity times λ is 25.5 × 10⁻¹⁶ Ω m² in the ab plane and 31.8 along c, with a harmonic mean of 27.3."]}, "run_times": {"this_property": ["r²SCAN single point with band energies, 2 runs (7 atoms, 384 k-points): 13 s (bands at 75 k-points) and 15 s (bands at 175 k-points) on 4 vCPUs (AMD EPYC).", "r²SCAN single point with band energies (7 atoms, 384 k-points, bands at 320 k-points): 8 s on 16 vCPUs (AMD EPYC).", "BoltzTraP2, band interpolation and Boltzmann transport, 2 runs (7 atoms, 3 bands): 9 s (75 irreducible k-points) and 9 s (175 irreducible k-points) on 4 vCPUs (AMD EPYC).", "Together these used 5.2 vCPU-minutes."]}}